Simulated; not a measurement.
{"formula": "DySCl", "space_group": "P2_1/c", "property": "electric field gradients and quadrupole couplings", "method": {"name": "r²SCAN", "program": "our DFT code", "known_error": "In our tests on 74 crystals, 83 quadrupole couplings of various elements lay typically 10% from the measured ones, and within 25% four times in five, though small ones can be far off."}, "notes": ["The gradients are for atoms at rest. Vzz is the tensor's principal value of largest size. A coupling is the size of eQVzz/h, for the isotope's tabulated quadrupole moment Q (Stone, IAEA, INDC(NDS)-0833, 2021).", "Any hyperfine field from the 4f moments of Dy is left out.", "The remaining notes are on the crystal's structure and ground state.", "Dy is calculated as trivalent, with its 4f electrons held in the core, so their moment and levels are left out. Its PAW file is pslibrary's, regenerated with an added f projector that was set by agreement with VASP.", "The gap in r²SCAN is usually too narrow, but the 4f levels that are left out, above all Pr's and Tb's, can really lie inside a wide gap, and make the real one narrower still."], "caution": "Some of these results are doubtful; see the notes after them.", "values": {"sites": {"Dy": {"Vzz_1e21_V_per_m2": null}, "S": {"Vzz_1e21_V_per_m2": 1.01, "asymmetry": 0.82, "isotope": "33S", "quadrupole_coupling_size_MHz": 1.7, "highest_NQR_line_MHz": 0.942}, "Cl": {"Vzz_1e21_V_per_m2": -5.82, "asymmetry": 0.75, "Vzz_axis": "at 90° to its shortest bond (to Dy)", "isotope": "35Cl", "quadrupole_coupling_size_MHz": 11.5, "highest_NQR_line_MHz": 6.27}}}, "structure": {"cell": {"a": 6.625, "b": 6.656, "c": 6.798, "beta": 100.98}, "sites": [["Dy", "4e", 0.1887, 0.0445, 0.2937], ["S", "4e", 0.0637, 0.7426, 0.5121], ["Cl", "4e", 0.4376, 0.167, 0.6607]], "relaxed_in": "r²SCAN", "starting_structure": "a calculated one from the Materials Project"}, "ground_state": {"method": "r²SCAN", "program": "our DFT code", "energy_above_hull_meV_per_atom": 0, "magnetic_order_without_4f_moments": "none"}, "notes_on_the_results": {"notes": ["In 10²¹ V/m², Vzz comes out as +8.33 (asymmetry 0.31) at Dy. That isn't given as a value, since the 4f electrons are frozen as a round shell, which leaves out their own gradient.", "By Löwdin's projections, Cl's p orbital along the axis of Vzz holds 1.89 electrons, and the two across it 1.79 each on average. These counts move charge from anions to cations, so they compare only between sites with like neighbours, and to about 0.03 electron. In our tests an imbalance of under 0.2 electron followed the gradient poorly.", "Where the asymmetry is near 1, Vzz's sign and axis say little.", "The remaining notes are on the crystal's structure and ground state.", "Only estimates put some other structures of this formula higher, so one may still be lower. They rest on stored DFT results in our DFT code's r²SCAN+rVV10 and VASP's r²SCAN, shifted by a fit to the scale of our DFT code's r²SCAN. Only the shift depends on structures that a learned potential relaxed."]}, "run_times": {"this_property": ["Our DFT code, r²SCAN single point with electric field gradients (12 atoms, 126 k-points): 15 s on 4 vCPUs (AMD EPYC).", "Our DFT code, r²SCAN single point (12 atoms, 126 k-points): 20 s on 4 vCPUs (AMD EPYC).", "Together these used 2.3 vCPU-minutes."]}}